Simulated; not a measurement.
{"formula": "Rb2In2SnO6", "space_group": "C2/m", "property": "electric field gradients and quadrupole couplings", "method": {"name": "r²SCAN", "program": "dft", "known_error": "In our tests on 74 crystals, 83 quadrupole couplings of various elements lay typically 10% from the measured ones, and within 25% four times in five, though small ones can be far off."}, "notes": ["The gradients are for atoms at rest. Vzz is the tensor's principal value of largest size. A coupling is the size of eQVzz/h, for the isotope's tabulated quadrupole moment Q (Stone, IAEA, INDC(NDS)-0833, 2021). A site's number counts its element's sites in the structure's order.", "Spin–orbit coupling is left out, which can move the gradients at and beside In and Sn. In our tests it moved some heavy elements' by next to nothing, and Bi's in Bi₂Se₃ by over half.", "The remaining notes are on the crystal's structure and ground state.", "The gap in r²SCAN is typically 20 to 30% too narrow, by our tests."], "caution": "Some of these results are doubtful; see the notes after them.", "values": {"sites": {"Rb": {"Vzz_1e21_V_per_m2": -11.2, "asymmetry": 0.07, "isotope": "87Rb", "quadrupole_coupling_size_MHz": 36.3, "highest_NQR_line_MHz": 18.1}, "In": {"Vzz_1e21_V_per_m2": 7.99, "asymmetry": 0.09, "Vzz_axis": "at 63° to its shortest bond (to O)", "isotope": "115In", "quadrupole_coupling_size_MHz": 149, "highest_NQR_line_MHz": 24.8}, "Sn": {"Vzz_1e21_V_per_m2": 6.77, "asymmetry": 0.08}, "O1": {"Vzz_1e21_V_per_m2": 3.75, "asymmetry": 0.99, "isotope": "17O", "quadrupole_coupling_size_MHz": 2.32, "highest_NQR_line_MHz": 0.615}, "O2": {"Vzz_1e21_V_per_m2": -3.9, "asymmetry": 0.82, "isotope": "17O", "quadrupole_coupling_size_MHz": 2.41, "highest_NQR_line_MHz": 0.656}}}, "structure": {"cell": {"a": 5.651, "b": 9.738, "c": 6.855, "beta": 106.56}, "sites": [["Rb", "4g", 0, 0.169, 0], ["In", "4h", 0, 0.3345, 0.5], ["Sn", "2c", 0, 0, 0.5], ["O", "4i", 0.2601, 0, 0.3348], ["O", "8j", 0.2156, 0.1609, 0.6661]], "relaxed_in": "r²SCAN", "starting_structure": "a guess, made by putting other elements into another crystal's structure, and relaxing or resizing it with learned potentials"}, "ground_state": {"method": "r²SCAN", "program": "dft", "energy_above_hull_meV_per_atom": 0, "magnetic_order": "none"}, "notes_on_the_results": {"notes": ["By Löwdin's projections, In's p orbital along the axis of Vzz holds 0.41 electrons, and the two across it 0.41 each on average. These counts move charge from anions to cations, so they compare only between sites with like neighbours, and to about 0.03 electron. In our tests an imbalance of under 0.2 electron followed the gradient poorly.", "Where the asymmetry is near 1, Vzz's sign and axis say little."]}, "run_times": {"this_property": ["r²SCAN single point with electric field gradients (11 atoms, 245 k-points): 23 s on 4 vCPUs (Intel Xeon).", "r²SCAN single point (11 atoms, 245 k-points): 32 s on 4 vCPUs (Intel Xeon).", "Together these used 3.7 vCPU-minutes."]}}